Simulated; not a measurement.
{"formula": "Ba2BiV3O11", "space_group": "P2_1/c", "property": "elastic stiffness", "method": {"name": "r²SCAN, from the stresses under strains of about 1% with the atoms relaxed, at 0 K", "program": "dft", "known_error": "In our tests of r²SCAN on semiconductors and insulators without moments, the bulk modulus was typically 6% from the measured one (167 crystals), and the shear modulus 4%, mostly too high (57)."}, "notes": ["The constants are the independent ones, in Voigt's notation, with x along a and y in the plane of a and b.", "The first three moduli are a polycrystal's, as Hill's means of Reuss's and Voigt's bounds, and they give the sound speeds and the Debye temperature. The hydrostatic bulk modulus is a single crystal's, in the limit of zero pressure. The minimum conductivity is Cahill's estimate of what vibrations alone would carry in the same solid fully disordered, at high temperature, and isn't the crystal's.", "An elastically stable crystal can still have unstable vibrations.", "The values leave out spin–orbit coupling.", "The remaining notes are on the crystal's structure and ground state.", "A real form can lie above another if it is made at high pressure or temperature. DFT can also misrank two forms, as r²SCAN puts rutile above anatase, and hcp Co above bcc.", "With spin–orbit coupling a gap in r²SCAN is usually too narrow, so it needn't be nearer the real one than the gap without."], "caution": "The crystal's structure or ground state is in some doubt; see the notes after the results.", "values": {"bulk_modulus_GPa": 57.4, "shear_modulus_GPa": 25.2, "young_modulus_GPa": 66.0, "poisson_ratio": 0.31, "elastically_stable": true, "elastic_constants_GPa": {"C11": 86.7, "C12": 41.4, "C13": 22.8, "C22": 138, "C23": 33.2, "C33": 110, "C44": 24.6, "C55": 11.9, "C66": 24.1, "C15": 0.3, "C25": 0.2, "C35": 0.6, "C46": -4.6}, "density_g_per_cm3": 5.07, "hydrostatic_bulk_modulus_GPa": 55.8, "bulk_modulus_bounds_GPa": [55.8, 58.9], "shear_modulus_bounds_GPa": [22.5, 28.0], "universal_anisotropy_index": 1.3, "bulk_over_shear_modulus": 2.27, "young_moduli_along_x_y_z_GPa": [72.7, 114, 100], "linear_compressibilities_along_x_y_z_per_TPa": [8.33, 3.21, 6.37], "longitudinal_sound_speed_km_per_s": 4.24, "transverse_sound_speed_km_per_s": 2.23, "mean_sound_speed_km_per_s": 2.5, "debye_temperature_K": 297, "minimum_lattice_thermal_conductivity_W_per_m_K": 0.77}, "structure": {"cell": {"a": 5.706, "b": 7.755, "c": 24.716, "beta": 103.13}, "sites": [["Ba", "4e", 0.114, 0.265, 0.3662], ["Ba", "4e", 0.2259, 0.7565, 0.9737], ["Bi", "4e", 0.5073, -0.0016, 0.7455], ["V", "4e", 0.0595, 0.7664, 0.2986], ["V", "4e", 0.3169, 0.016, 0.5913], ["V", "4e", 0.3502, 0.0234, 0.0922], ["O", "4e", 0.1716, 0.5414, 0.8208], ["O", "4e", 0.0485, 0.549, 0.0556], ["O", "4e", 0.0866, 0.5612, 0.5589], ["O", "4e", 0.0712, 0.6315, 0.3513], ["O", "4e", 0.2397, 0.2888, 0.2422], ["O", "4e", 0.2416, 0.699, 0.2538], ["O", "4e", 0.3344, 0.2543, 0.0837], ["O", "4e", 0.3285, 0.557, 0.1572], ["O", "4e", 0.4757, 0.0738, 0.4379], ["O", "4e", 0.4322, 0.5537, 0.6582], ["O", "4e", 0.4484, 0.0469, 0.9422]], "relaxed_in": "r²SCAN", "starting_structure": "a measured one from the Crystallography Open Database"}, "ground_state": {"method": "r²SCAN", "program": "dft", "energy_above_hull_meV_per_atom": 14, "magnetic_order": "none"}, "notes_on_the_results": {"notes": ["The remaining notes are on the crystal's structure and ground state.", "The crystal's relaxation moved far from the starting structure.", "The crystal lies 14 meV per atom above another structure of this formula, one from the Materials Project in space group P2_1/c too but with its atoms arranged differently.", "The ground state's band edges weren't searched for again with spin–orbit coupling, so its gap with that may be too wide.", "Without spin–orbit coupling, a wide gap in r²SCAN of an oxide of Bi is typically within about 10% of the measured edge of absorption."]}, "run_times": {"this_property": ["r²SCAN relaxation in a fixed cell for the elastic constants, 9 runs (68 atoms, 18 k-points): from 88 s (4 steps) to 3.8 min (9 steps) on 16 vCPUs (Intel Xeon), summing to 21 min."]}}